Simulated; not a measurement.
{"formula": "CoNiIr2", "space_group": "I-4m2", "property": "relaxed structure and formation energy", "method": {"name": "r²SCAN", "program": "our DFT code", "known_error": "On magnetic metals in our tests, it missed measured formation enthalpies by 0.08 eV per atom and volumes by 2% on average. Its competing phases and elements may have used any of our builds. Put on one zero, their energies agreed within 0.13 meV per atom in nine of ten, but about one magnetic run in fifty ended in another state."}, "notes": ["A learned potential took the relaxation's first steps, and DFT finished it. No distortion of lower symmetry was looked for, except any that an order of spins or orbitals brings, so the crystal may be unstable against one.", "The values with spin–orbit coupling rest on a further run, with no atom moved and the spins started along c. All the others leave it out.", "The hull is built from a list of measured and predicted phases of these elements, in the same method. Most of those were relaxed by a learned potential and then loosely by DFT, which in a few left the potential's cell as it was.", "In our tests the cohesive energies of 22 transition metals missed by 0.4 eV per atom on average, and a compound carries its elements' errors in proportion.", "The states at the Fermi level are averaged over about 0.1 eV.", "A label such as Ir1 counts that element's sites, in the structure's order.", "The formation energy is relative to ferromagnetic fcc Co (lower in r²SCAN than its usual form), ferromagnetic fcc Ni and fcc Ir.", "Our list of phases has no other structure of this formula, so none was compared.", "r²SCAN puts the magnetic metals Cr, Fe and Co too low in energy beside many of their compounds, so one that has been made can seem unstable, most of all where that element is among its competing phases. In our tests, the formation energies of CoSb, Co₂P, Zr₂Co, HfCo₂, FeGe, FeSi and Cr₃Si lay about 0.1 to 0.2 eV per atom above measured ones, but those of Pt's alloys with Cr or Fe (CrPt₃, FePt, FePt₃ and Fe₃Pt) lay about as far below.", "r²SCAN can give a metal moments that are too large, or that the real one lacks, and can choose the wrong order."], "structure": {"cell": {"a": 3.661, "c": 7.478}, "sites": [["Co", "2a", 0, 0, 0], ["Ni", "2c", 0, 0.5, 0.25], ["Ir", "2b", 0, 0, 0.5], ["Ir", "2d", 0, 0.5, 0.75]], "relaxed_in": "r²SCAN", "before_relaxation": {"source": "a calculated one from the Alexandria database", "space_group": "I-4m2", "cell": {"a": 3.665, "c": 7.554}, "sites": [["Co", "2a", 0, 0, 0], ["Ni", "2c", 0, 0.5, 0.25], ["Ir", "2b", 0, 0, 0.5], ["Ir", "2d", 0, 0.5, 0.75]]}}, "values": {"formation_energy_eV_per_atom": 0.021, "energy_above_hull_meV_per_atom": 35, "cohesive_energy_eV_per_atom": 5.89, "band_gap_eV": 0.0, "states_at_fermi_level_per_eV_per_atom": 0.73, "unenhanced_sommerfeld_coefficient_mJ_per_K2_per_mol_of_atoms": 1.72, "density_g_per_cm3": 16.64, "volume_Å3_per_atom": 12.52, "magnetic_order": "antiferromagnetic", "kind_of_order_is_decided_in_this_method": true, "net_moment_μB_per_formula_unit": 0.0, "formation_energy_with_spin_orbit_eV_per_atom": 0.013, "band_gap_with_spin_orbit_eV": 0.0, "states_at_fermi_level_with_spin_orbit_per_eV_per_atom": 0.81, "dimensions_of_bonding": 3, "is_polar": false, "nearest_neighbours_Å": {"Co–Ir": 2.59, "Ni–Ir": 2.59}, "neighbours": {"Co": "8 Ir (4 at 2.59 and 4 at 2.62 Å) and 4 Ni at 2.62 Å [cuboctahedron]", "Ni": "8 Ir (4 at 2.59 and 4 at 2.62 Å) and 4 Co at 2.62 Å [cuboctahedron]", "Ir1": "4 Co at 2.59 Å, 4 Ni at 2.62 Å and 4 Ir at 2.62 Å [cuboctahedron]", "Ir2": "4 Ni at 2.59 Å, 4 Co at 2.62 Å and 4 Ir at 2.62 Å [cuboctahedron]"}, "shortest_distances_of_other_pairs_Å": {"Co–Co": 3.66, "Ni–Ni": 3.66}, "lowest_mixture_of_other_formulas": [{"formula": "Co3Ni", "space_group": "P6_3/mmc", "share_of_atoms": 0.333, "formation_energy_eV_per_atom": -0.021, "structure_is_from": "the Materials Project"}, {"formula": "NiIr", "space_group": "I4_1/amd", "share_of_atoms": 0.333, "formation_energy_eV_per_atom": -0.021, "structure_is_from": "Alexandria"}, {"formula": "Ir", "share_of_atoms": 0.333}], "energy_above_that_mixture_meV_per_atom": 35}, "repeats": [{"of": "relaxation and ground state", "report": ["VASP relaxed CoNiIr₂ again in r²SCAN, from our DFT code's structure but with its own starting spins, with VASP's own PAW files and energies of the elements. Our DFT code's values are in brackets.", "It has space group I-4m2, with a = 3.661 Å (3.661 Å), c = 7.472 Å (7.478 Å).", "Formation energy: 0.021 eV per atom (0.021).", "Volume: 12.52 Å³ per atom (12.52).", "Gap: 0.00 eV (0.00).", "Net moment: 0.00 μB per formula unit (0.00).", "Largest site moment: 1.90 μB (1.89).", "Magnetism: antiferromagnetic, with no net moment. Spins are opposed in half of the Co–Co pairs at 3.66 Å and in half at 4.55 Å. The spins form alternating (101) layers, 3.3 Å apart. The moments within atomic spheres, whose radii are about 0.4 of each atom's shortest bond and so grow with it, are Co ±1.90, Ir1 ±0.15, Ir2 ±0.05 μB.", "This is the lowest state found from eight collinear starts. On the structure relaxed from parallel spins, rougher runs with fewer k-points give the states these energies in meV per Co, by the share of Co–Co pairs that are opposed: this order (half at 3.66 Å and half at 4.56 Å), −67; parallel, 0; half at 3.66 Å and 3/4 at 4.56 Å, +13.6; none at 3.66 Å and all at 4.56 Å, +21; all at 3.66 Å and half at 4.56 Å, +94. With each relaxed and with the full k-points, this state lies 63 meV per Co below parallel spins. The list leaves out the state without moments, which lies at +207."], "run_times": {"this_calculation": ["The learned potential PET-OMat, finite-difference Hessian to precondition DFT's relaxation, 5 runs: from 9 s (4 atoms) to 11 s (8 atoms) on 4 vCPUs (AMD EPYC), summing to 49 s."]}}], "run_times": {"relaxation_and_ground_state": ["The learned potential PET-OMat, first guess at the structure, which DFT may not use (4 atoms): 9 s on 4 vCPUs (Intel Xeon).", "Our DFT code, r²SCAN single point, 7 runs: from 8 s (4 atoms, 864 k-points, light settings) to 38 s (8 atoms, 432 k-points, spin-polarised, light settings) on 4 vCPUs (AMD EPYC), summing to 2.1 min.", "Our DFT code, r²SCAN single point, 5 runs (spin-polarised): from 16 s (8 atoms, 512 k-points, light settings) to 26 s (16 atoms, 216 k-points, light settings) on 16 vCPUs (AMD EPYC), summing to 1.9 min.", "Our DFT code, r²SCAN relaxation (4 atoms, 800 k-points, spin-polarised, 5 steps): 22 s on 4 vCPUs (AMD EPYC).", "Our DFT code, r²SCAN relaxation, 3 runs (spin-polarised, 5 steps): from 14 s (8 atoms, 384 k-points) to 24 s (4 atoms, 4,500 k-points) on 16 vCPUs (AMD EPYC), summing to 54 s.", "Our DFT code, r²SCAN single point with band energies (8 atoms, 882 k-points, bands at 614 k-points, spin-polarised): 53 s on 16 vCPUs (AMD EPYC).", "Our DFT code, r²SCAN single point with density of states (8 atoms, 192 k-points, 1,536-point k-mesh for the density of states, spin-polarised): 26 s on 16 vCPUs (AMD EPYC).", "Our DFT code, r²SCAN+SOC single point with density of states (8 atoms, 192 k-points, 1,536-point k-mesh for the density of states): 66 s on 16 vCPUs (AMD EPYC).", "Together these used 93 vCPU-minutes."]}}